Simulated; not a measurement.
{"series": "Binding of L, with a charge of −1, to give Ge(II) with 2 × L, at a net charge of 0", "what_changes": "the ligand L", "about": "These values are gathered from the members' own records, and the series may have further members that aren't given here. A pair of members is compared in the methods that have both. The methods disagree on it if two put it in opposite orders, each by more than any stated margin, and it's otherwise too close to tell if one is within that margin. Signs are counted likewise. A percentage is null where the mean size is within the margin. Agreement between methods doesn't show that they're right.", "quantities": [{"quantity": "log₁₀ K of binding, with 12 outer waters", "methods_and_checks": ["Single points in def2-TZVPD and SMD water, with any CCSD(T) in a local approximation (DLPNO) and near its basis limit, on B3LYP-D4's structures and vibrations of the lowest forms that a learned potential proposed, at 25 °C. Any CCSD(T) has ωB97M-V's outer waters. All methods share their arrangements, which scatter by about 6 kJ/mol a solute, so small differences between members may be chance. Against 553 binding constants that were measured, or follow from measured constants, ωB97M-V's values with 12 outer waters were 2.5 powers of ten off on average (50% of their mean size), with a mean error of +1.8. The other methods' average misses were: PBE0-D3(BJ) 3.3, r²SCAN-D4 2.9, CCSD(T) 2.5 (on 131). Between like-charged cases that differ only in the ion or the ligand, the 2741 changes were off by 67% of their measured mean size, and 92% of the 1754 of a power of ten or more had the right sign. Within one oxidation state, the 2708 changes were off by 67% of their measured mean size, and 92% of the 1736 of a power of ten or more had the right sign. The check of ωB97M-V, whose marks were 2 powers of ten, 50% and 85%, was missed."], "members": [{"member": "chloride, as Cl⁻", "note": "[GeCl(H₂O)₂]⁺ + Cl⁻ ⇌ [GeCl₂(H₂O)] + H₂O.", "ωB97M-V": -1.4, "PBE0-D3(BJ)": -0.7, "r²SCAN-D4": -1.4, "CCSD(T)": 0.4}, {"member": "fluoride, as F⁻", "note": "[GeF(H₂O)₂]⁺ + F⁻ ⇌ [GeF₂(H₂O)] + H₂O.", "ωB97M-V": 5.7, "PBE0-D3(BJ)": 5.3, "r²SCAN-D4": 4.7, "CCSD(T)": 7.0}], "agreement": {"margin": 0.5, "all methods": {"on_each_member's_sign": {"agree": 1, "disagree": 0, "too_close_to_tell": 1}, "on_each_pair's_order": {"agree": 1, "disagree": 0}}, "PBE0-D3(BJ) against ωB97M-V": {"on_each_member's_sign": {"agree": 2, "disagree": 0}, "on_each_pair's_order": {"agree": 1, "disagree": 0}, "mean_difference": 0.15, "mean_absolute_difference_as_percent_of_the_mean_size": 15.5, "mean_absolute_difference_in_changes_between_members_as_percent_of_their_mean_size": 15.5}, "r²SCAN-D4 against ωB97M-V": {"on_each_member's_sign": {"agree": 2, "disagree": 0}, "on_each_pair's_order": {"agree": 1, "disagree": 0}, "mean_difference": -0.5, "mean_absolute_difference_as_percent_of_the_mean_size": 14.1, "mean_absolute_difference_in_changes_between_members_as_percent_of_their_mean_size": 14.1}, "CCSD(T) against ωB97M-V": {"on_each_member's_sign": {"agree": 1, "disagree": 0, "too_close_to_tell": 1}, "on_each_pair's_order": {"agree": 1, "disagree": 0}, "mean_difference": 1.55, "mean_absolute_difference_as_percent_of_the_mean_size": 43.7, "mean_absolute_difference_in_changes_between_members_as_percent_of_their_mean_size": 7.0}}}, {"quantity": "log₁₀ K of binding, with no outer waters", "methods_and_checks": ["Single points in def2-TZVPD and SMD water, with any CCSD(T) in a local approximation (DLPNO) and near its basis limit, on B3LYP-D4's structures and vibrations of the lowest forms that a learned potential proposed, at 25 °C. Each species' form was chosen by ωB97M-V, allowing for outer waters, and so needn't be its lowest without them, or in another method. Against 553 binding constants that were measured, or follow from measured constants, ωB97M-V's values with no outer waters were 9.3 powers of ten off on average (185% of their mean size), with a mean error of +9.3. The other methods' average misses were: PBE0-D3(BJ) 10.0, r²SCAN-D4 10.1, LC-ωPBE-D3(BJ) 10.4, CCSD(T) 9.1 (on 188). Between like-charged cases that differ only in the ion or the ligand, the 2741 changes were off by 121% of their measured mean size, and 93% of the 1754 of a power of ten or more had the right sign. Within one oxidation state, the 2708 changes were off by 120% of their measured mean size, and 93% of the 1736 of a power of ten or more had the right sign. The check of ωB97M-V, whose marks were 2 powers of ten, 50% and 85%, was missed."], "members": [{"member": "chloride, as Cl⁻", "note": "[GeCl(H₂O)₂]⁺ + Cl⁻ ⇌ [GeCl₂(H₂O)] + H₂O.", "ωB97M-V": 11.7, "PBE0-D3(BJ)": 13.4, "r²SCAN-D4": 13.4, "LC-ωPBE-D3(BJ)": 12.5, "CCSD(T)": 13.6}, {"member": "fluoride, as F⁻", "note": "[GeF(H₂O)₂]⁺ + F⁻ ⇌ [GeF₂(H₂O)] + H₂O.", "ωB97M-V": 24.1, "PBE0-D3(BJ)": 24.4, "r²SCAN-D4": 25.6, "LC-ωPBE-D3(BJ)": 24.0, "CCSD(T)": 25.5}], "agreement": {"margin": 0.5, "all methods": {"on_each_member's_sign": {"agree": 2, "disagree": 0}, "on_each_pair's_order": {"agree": 1, "disagree": 0}}, "PBE0-D3(BJ) against ωB97M-V": {"on_each_member's_sign": {"agree": 2, "disagree": 0}, "on_each_pair's_order": {"agree": 1, "disagree": 0}, "mean_difference": 1.0, "mean_absolute_difference_as_percent_of_the_mean_size": 5.6, "mean_absolute_difference_in_changes_between_members_as_percent_of_their_mean_size": 11.3}, "r²SCAN-D4 against ωB97M-V": {"on_each_member's_sign": {"agree": 2, "disagree": 0}, "on_each_pair's_order": {"agree": 1, "disagree": 0}, "mean_difference": 1.6, "mean_absolute_difference_as_percent_of_the_mean_size": 8.9, "mean_absolute_difference_in_changes_between_members_as_percent_of_their_mean_size": 1.6}, "LC-ωPBE-D3(BJ) against ωB97M-V": {"on_each_member's_sign": {"agree": 2, "disagree": 0}, "on_each_pair's_order": {"agree": 1, "disagree": 0}, "mean_difference": 0.35, "mean_absolute_difference_as_percent_of_the_mean_size": 2.5, "mean_absolute_difference_in_changes_between_members_as_percent_of_their_mean_size": 7.3}, "CCSD(T) against ωB97M-V": {"on_each_member's_sign": {"agree": 2, "disagree": 0}, "on_each_pair's_order": {"agree": 1, "disagree": 0}, "mean_difference": 1.65, "mean_absolute_difference_as_percent_of_the_mean_size": 9.2, "mean_absolute_difference_in_changes_between_members_as_percent_of_their_mean_size": 4.0}}}, {"quantity": "the product's shortest bond from the centre to that ligand, in Å", "methods_and_checks": ["B3LYP-D4 in C-PCM water, with no outer waters. Each species' form was chosen by ωB97M-V, allowing for outer waters, and so needn't be its lowest without them, or in another method."], "members": [{"member": "chloride, as Cl⁻", "note": "In [GeCl₂(H₂O)].", "B3LYP-D4": 2.307}, {"member": "fluoride, as F⁻", "note": "In [GeF₂(H₂O)].", "B3LYP-D4": 1.841}]}]}